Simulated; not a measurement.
{"formula": "CoTi4Se8", "space_group": "C2/m", "property": "magnetic ground state among collinear orders", "method": {"name": "r²SCAN", "program": "dft", "known_error": "On metals of V to Ni other than oxides and halides in our tests, it told rightly whether a magnet has a net moment or is an antiferromagnet in 82 of 96, made strong magnets' net moments 14% too large on average, and gave moments to 13 of 22 that have no magnetic order. Its competing phases and elements may have used any of our builds. Put on one zero, their energies agreed within 0.13 meV per atom in nine of ten, but about one magnetic run in fifty ended in another state."}, "notes": ["The moments are spins alone, and a site's is that within a sphere whose radius is about 0.4 of its atom's shortest bond.", "A label such as Ti1 counts that element's sites, in the structure's order.", "Moments that are too large can reverse the polarisation's sign, as they do in iron.", "In our tests r²SCAN made most magnetic metals' net moments too large, a few by over half. A weak moment can be several times too large, and even a large one may not be real.", "Without a U, r²SCAN can turn an insulating sulfide or selenide with moments into a metal, as r²SCAN did GaV₄S₈ in our tests, though most such metals had no gap in HSE06 either."], "caution": "Some of these results are doubtful; see the notes after them.", "structure": {"cell": {"a": 11.996, "b": 7.161, "c": 8.594, "beta": 133.91}, "sites": [["Co", "2a", 0, 0, 0], ["Ti", "4h", 0, 0.2609, 0.5], ["Ti", "4i", 0.2521, 0, 0.0069], ["Se", "4i", 0.0396, 0, 0.3326], ["Se", "4i", 0.456, 0, 0.6683], ["Se", "8j", 0.2062, 0.2506, 0.1684]], "relaxed_in": "r²SCAN", "starting_structure": "a calculated one, made by putting other elements into a structure from the Materials Project or the Crystallography Open Database and relaxing it with the learned potential PET-OMat"}, "values": {"magnetic_order": "ferromagnetic", "kind_of_order_is_decided_in_this_method": false, "net_moment_μB_per_formula_unit": 1.44, "magnetisation_T": 0.063, "site_moments_μB": {"Co": 1.9, "Ti1": -0.12, "Ti2": -0.13}, "spin_polarisation_at_fermi_level_percent": -28, "list_of_orders": [{"order": "parallel spins", "energy_meV_per_magnetic_atom": 0}, {"order": "spins opposed in half of the Co–Co pairs at 6.99 Å and 2/3 at 7.16 Å", "energy_meV_per_magnetic_atom": 3.0}, {"order": "spins opposed in none of the Co–Co pairs at 6.99 Å and 2/3 at 7.16 Å", "energy_meV_per_magnetic_atom": 4.0}, {"order": "spins opposed in half of the Co–Co pairs at 6.99 Å and 1/3 at 7.16 Å", "energy_meV_per_magnetic_atom": 9.2}, {"order": "spins opposed in all of the Co–Co pairs at 6.99 Å and none at 7.16 Å", "energy_meV_per_magnetic_atom": 14.4}]}, "ground_state": {"method": "r²SCAN", "program": "dft", "energy_above_hull_meV_per_atom": 0}, "notes_on_the_results": {"notes": ["By their coarse meshes of k-points, the list's energies can be several meV off.", "The polarisation is averaged over about 0.1 eV, and is negative since it favours the minority spin.", "The magnetic order is undecided, since the lowest states are too close to rank with confidence. One of them has opposed spins and no net moment, and the values are for another.", "This is the lowest state found from seven collinear starts. The list's distances and energies, per Co, are from rougher runs with fewer k-points, on the structure relaxed from parallel spins. With the full k-points, and relaxed only where that promised a gain, the best other state lies 0.9 meV per Co higher. The list leaves out further states, from +14.4 up."]}}